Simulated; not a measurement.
{"formula": "KTlSiS3", "space_group": "C2/m", "property": "effective masses", "method": {"name": "r²SCAN+rVV10 without spin–orbit coupling or phonons, as the bare bands' conductivity masses, averaged over each edge's carriers at 300 K", "program": "The DFT code and BoltzTraP2 26.3.1", "known_error": "In our tests against HSE06 with spin–orbit coupling, r²SCAN's mean masses were 8% off for the electrons of 12 semiconductors and 13% off for the holes of nine, which were mostly too light."}, "notes": ["A carrier's mass is the harmonic mean over directions.", "The distance to the next band is the least at one k-point, among the states within 0.1 eV of the edge.", "Spin–orbit coupling on its heavy atoms can change the masses markedly.", "Coordinates of k are in the reciprocal axes of the conventional cell.", "The remaining notes are on the crystal's structure and ground state.", "The gap in r²SCAN+rVV10 is typically 20 to 30% too narrow, by our tests."], "structure": {"cell": {"a": 12.579, "b": 6.614, "c": 9.118, "beta": 123.18}, "sites": [["K", "4i", 0.1997, 0, 0.8186], ["Tl", "4i", 0.399, 0, 0.6071], ["Si", "4i", 0.1124, 0, 0.1798], ["S", "4g", 0, 0.2443, 0], ["S", "4i", 0.1064, 0, 0.4035], ["S", "4i", 0.2948, 0, 0.2268]], "relaxed_in": "r²SCAN+rVV10", "starting_structure": "a calculated one from the Open Quantum Materials Database"}, "values": {"electron_mass_mₑ": 1.1, "electron_masses_by_direction_mₑ": {"along b": 0.79, "at 6° from [10−1]": 0.85, "at 15° from [101]": 2.7}, "electron_density_of_states_mass_mₑ": 1.4, "effective_density_of_conduction_states_at_300_K_per_cm3": 4.2e+19, "conduction_bottom_at": "zone-boundary point k = (0, 0, 0.5)", "distance_to_the_next_conduction_band_eV": 1.07, "hole_mass_mₑ": 1.0, "hole_masses_by_direction_mₑ": {"along b": 0.46, "at 6° from [10−1]": 2.3, "at 15° from [101]": 2.8}, "hole_density_of_states_mass_mₑ": 2.2, "effective_density_of_valence_states_at_300_K_per_cm3": 8.2e+19, "valence_top_at": "zone-boundary point k = (0.5, 0.5, 0)", "distance_to_the_next_valence_band_eV": 0.22}, "ground_state": {"method": "r²SCAN+rVV10", "program": "dft", "energy_above_hull_meV_per_atom": 0, "magnetic_order": "none"}, "notes_on_the_results": {"notes": ["The remaining notes are on the crystal's structure and ground state.", "The crystal's relaxation began in space group P-1 with 12 atoms in the primitive cell, and ended within 0.03 Å of the higher symmetry of space group C2/m."]}, "run_times": {"this_property": ["r²SCAN+rVV10 single point with band energies, 5 runs (12 atoms, 40 k-points): from 5 s (bands at 264 k-points) to 26 s (bands at 290 k-points) on 16 vCPUs, summing to 74 s.", "BoltzTraP2, band interpolation and Boltzmann transport (12 atoms, 3 bands, 620 irreducible k-points): 9 s on 4 vCPUs (AMD EPYC).", "Together these used 20 vCPU-minutes."]}}